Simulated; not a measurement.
{"material": "BaSn₀.₇₅Ti₀.₂₅O₃/SrSnO₃ on LaInO₃(001)", "family": "junctions of perovskite oxides", "design": {"substrate": "LaInO3", "face": "001", "first": "BaSn0.75Ti0.25O3", "second": "SrSnO3"}, "junction": "BaSn₀.₇₅Ti₀.₂₅O₃/SrSnO₃ on LaInO₃(001)", "structure": "perovskite", "substrate": "LaInO₃", "face": "(001)", "method": {"program": "dft", "version": "0.2.0 for most permittivities and relaxations of superlattices", "settings": "PAW at 520 eV. Each layer is relaxed in r²SCAN as a strained bulk crystal. Its band edges are those of a dielectric-dependent hybrid, which is PBE0 with its share of exact exchange set once to the inverse of the layer's electronic permittivity in r²SCAN. r²SCAN adds the shifts from a finer k-mesh and from spin–orbit coupling. The potentials at the atoms of an r²SCAN superlattice line up the two layers, whose middles are held while the interfaces relax, and the barriers are the mean of its two interfaces'."}, "check_against_measurements": {"summary": "The barrier for holes was compared with five measured junctions (Schafranek et al., 2011; Treske et al., 2015; Baniecki et al., 2017; Kim et al., 2019; Hoffmann et al., 2026), which are too few for a verdict. Two of the five are photoemission values that their authors think 0.3 and 0.4 eV too small, and two more junctions were left out since laboratories disagree. Its mean error was 0.58 eV in a value, more than the measured values' mean size of 0.34 eV, and 0.43 eV in a change between two junctions, which beats predicting no change (0.73 eV) only through one of the five. Two barriers calculated as 1.1 eV were measured as 0.16 and 0.30 eV, and one calculated as −0.54 eV as 0.15 eV. HSE06, which hadn't been chosen beforehand, did better on the same five, with 0.37 eV in a value and 0.16 eV in a change. The barrier for electrons did worse than predicting no change, with a mean error of 1.2 eV on six junctions, whose values were derived from valence offsets and gaps, or from tunnelling fits that their authors call underestimates (Kim et al., 2017 and 2019; Cho et al., 2021). Alloys and the gaps are unchecked.", "properties": {"barrier for holes": {"bar": "missed, with too few cases, an error in a change of 0.43 eV, against a bar of 0.35 and 0.73 for predicting no change, and an error in a value of 0.58 eV, against a bar of 0.17", "least_change_taken_as_resolved": "0.75 eV"}}, "failed": {"barrier for electrons": "an error in a change of 0.83 eV, against a bar of 0.13 and 0.27 for predicting no change"}}, "warnings": "An alloy is one small ordered cell, the interfaces are undoped, and the atoms don't vibrate. Whether a layer could be grown, or would relax its strain, separate or take another structure, is untested. Each bulk layer keeps a centre of inversion, so a ferroelectric is calculated unpolarised. The superlattice's free planes can polarise. In five junctions with a titanate, barring their moves in the plane changed the r²SCAN line-up by up to 0.05 eV. Relaxed in the DFT code's r²SCAN, eleven alloys' lattice constants lay from 0.1% below to 0.8% above the interpolated ones, so an alloy's strains can be out by that much. Two B cations in equal amounts are in rock-salt order, whose gap may be far from a random alloy's. The layers share an AO plane at one interface and a BO₂ plane at the other, and the barriers are the mean of the two. Those planes leave no charge even where the cations' valences differ, so any electron gas is left out.", "definitions": "The barrier for electrons is the second layer's conduction edge less the first's, and that for holes is the first's valence edge less the second's. Of the four methods, the last is the result, and the only one that the check against measurements speaks of. The substrate only sets the lattice in the plane. Strain is positive under tension, against a lattice that in an alloy is interpolated linearly between calculated ones.", "barriers_from_the_first_layer_into_the_second_eV": {"r²SCAN": {"electrons": -0.512, "holes": 0.056}, "HSE06": {"electrons": -0.581, "holes": 0.065}, "dielectric-dependent hybrid": {"electrons": -0.503, "holes": 0.254}, "that hybrid with spin–orbit coupling": {"electrons": -0.504, "holes": 0.26}}, "calculated_alignment": "staggered (type II)", "layers": [{"material": "BaSn₀.₇₅Ti₀.₂₅O₃", "is_an_ordered_model_of_an_alloy": true, "strains_along_the_cell_vectors_in_the_plane_percent": [0.78, 0.78], "principal_strains_in_the_plane_percent": [0.78, 0.78], "strain_along_the_growth_percent": -0.51, "mean_bonds_A": {"Sn–O": 2.073, "Ti–O": 2.003}, "mean_B_O_B_angles_degrees": {"in the plane": 180.0, "across the plane": 180.0}, "electronic_permittivity_r2scan": 4.6, "share_of_exact_exchange": 0.217, "orbitals_of_the_edges_r2scan": {"valence": {"O 2p": 0.999}, "conduction": {"O 2s": 0.209, "O 2p": 0.167, "Sn 5s": 0.532, "Ti 4s": 0.024, "Ti 3d": 0.011, "Ba 5s": 0.008, "Ba 6s": 0.045}}, "gap_eV": {"r²SCAN": 2.818, "HSE06": 3.765, "dielectric-dependent hybrid": 4.179, "that hybrid with spin–orbit coupling": 4.179}, "structure_before_relaxing_A": {"symbols": ["O", "O", "O", "O", "O", "O", "O", "O", "O", "O", "O", "O", "Sn", "Sn", "Sn", "Ti", "Ba", "Ba", "Ba", "Ba"], "cell": [[5.839, 0.0, 0.0], [0.0, 5.839, 0.0], [0.0, 0.0, 8.156052]], "positions": [[1.313775, 1.605725, -0.2039], [4.233275, 1.313775, 0.2039], [1.605725, 4.525225, -0.2039], [4.525225, 4.233275, 0.2039], [0.291952, 0.0, 2.039013], [2.627548, 2.9195, 2.039013], [1.313775, 1.605725, 4.281926], [4.233275, 1.313775, 3.874126], [1.605725, 4.525225, 4.281926], [4.525225, 4.233275, 3.874126], [-0.291952, 0.0, 6.117039], [3.211452, 2.9195, 6.117039], [0.0, 0.0, 0.0], [2.9195, 2.9195, 0.0], [0.0, 0.0, 4.078026], [2.9195, 2.9195, 4.078026], [2.9195, 0.0, 2.039013], [0.0, 2.9195, 2.039013], [2.9195, 0.0, 6.117039], [0.0, 2.9195, 6.117039]]}, "structure_after_relaxing_A": {"symbols": ["O", "O", "O", "O", "O", "O", "O", "O", "O", "O", "O", "O", "Sn", "Sn", "Sn", "Ti", "Ba", "Ba", "Ba", "Ba"], "cell": [[5.839, 0.0, 0.0], [0.0, 5.839, 0.0], [-1e-05, -4e-06, 8.152122]], "positions": [[1.460807, 1.460937, 8.152001], [4.378049, 1.460803, 3.9e-05], [1.460941, 4.378193, 8.152083], [4.378184, 4.378059, 0.000121], [0.000163, 0.000101, 2.045134], [2.919372, 2.919445, 2.098812], [1.493628, 1.493641, 4.076167], [4.345352, 1.493632, 4.076019], [1.493639, 4.345363, 4.076103], [4.345363, 4.345354, 4.075955], [5.838827, -0.000105, 6.106988], [2.919618, 2.919551, 6.05331], [-0.0, -0.0, 0.0], [2.9195, 2.9195, 0.0], [-5e-06, -2e-06, 4.076061], [2.919495, 2.919498, 4.076061], [2.919511, -1.6e-05, 2.066853], [-1.2e-05, 2.919512, 2.066837], [2.919479, 1.2e-05, 6.085269], [3e-06, 2.919484, 6.085285]]}}, {"material": "SrSnO₃", "is_an_ordered_model_of_an_alloy": false, "strains_along_the_cell_vectors_in_the_plane_percent": [2.03, 2.03], "principal_strains_in_the_plane_percent": [2.03, 2.03], "strain_along_the_growth_percent": -1.48, "mean_bonds_A": {"Sn–O": 2.078}, "mean_B_O_B_angles_degrees": {"in the plane": 159.9, "across the plane": 155.3}, "electronic_permittivity_r2scan": 4.06, "share_of_exact_exchange": 0.246, "orbitals_of_the_edges_r2scan": {"valence": {"O 2p": 0.992, "Sr 4p": 0.005}, "conduction": {"O 2s": 0.223, "O 2p": 0.231, "Sn 5s": 0.447, "Sr 4s": 0.007, "Sr 5s": 0.091}}, "gap_eV": {"r²SCAN": 2.362, "HSE06": 3.249, "dielectric-dependent hybrid": 3.93, "that hybrid with spin–orbit coupling": 3.935}, "structure_before_relaxing_A": {"symbols": ["O", "O", "O", "O", "O", "O", "O", "O", "O", "O", "O", "O", "Sn", "Sn", "Sn", "Sn", "Sr", "Sr", "Sr", "Sr"], "cell": [[5.839, 0.0, 0.0], [0.0, 5.839, 0.0], [0.0, 0.0, 7.997134]], "positions": [[1.313775, 1.605725, -0.199917], [4.233275, 1.313775, 0.199917], [1.605725, 4.525225, -0.199917], [4.525225, 4.233275, 0.199917], [0.291966, 0.0, 1.999283], [2.627534, 2.9195, 1.999283], [1.313775, 1.605725, 4.198484], [4.233275, 1.313775, 3.79865], [1.605725, 4.525225, 4.198484], [4.525225, 4.233275, 3.79865], [-0.291966, 0.0, 5.99785], [3.211466, 2.9195, 5.99785], [0.0, 0.0, 0.0], [2.9195, 2.9195, 0.0], [0.0, 0.0, 3.998567], [2.9195, 2.9195, 3.998567], [2.9195, 0.0, 1.999283], [0.0, 2.9195, 1.999283], [2.9195, 0.0, 5.99785], [0.0, 2.9195, 5.99785]]}, "structure_after_relaxing_A": {"symbols": ["O", "O", "O", "O", "O", "O", "O", "O", "O", "O", "O", "O", "Sn", "Sn", "Sn", "Sn", "Sr", "Sr", "Sr", "Sr"], "cell": [[5.839, 0.0, 0.0], [0.0, 5.839, 0.0], [0.0, 0.0, 7.974003]], "positions": [[1.307789, 1.60917, 7.676494], [4.227289, 1.31033, 0.297509], [1.611711, 4.52867, 7.676494], [4.531211, 4.22983, 0.297509], [0.425934, 0.091807, 1.993501], [2.493566, 3.011307, 1.993501], [1.307789, 1.60917, 4.284511], [4.227289, 1.31033, 3.689492], [1.611711, 4.52867, 4.284511], [4.531211, 4.22983, 3.689492], [5.413066, -0.091807, 5.980503], [3.345434, 2.827693, 5.980503], [-0.0, 0.0, 0.0], [2.9195, 2.9195, 0.0], [0.0, 0.0, 3.987002], [2.9195, 2.9195, 3.987002], [2.951391, -0.149058, 1.993501], [-0.031891, 2.770442, 1.993501], [2.887609, 0.149058, 5.980503], [0.031891, 3.068558, 5.980503]]}}], "superlattice": {"thicknesses_A": {"BaSn₀.₇₅Ti₀.₂₅O₃": 22.4, "SrSnO₃": 25.9}, "atoms_held": [1, 3, 6, 8, 11, 14, 17, 20, 23, 26, 29, 31, 34, 36, 39, 42, 45, 48, 51, 53, 56, 59, 63, 66, 70, 73, 76, 79, 82, 85, 89, 92, 95, 98, 102, 105, 108, 111, 115, 118], "structure_before_relaxing_A": {"symbols": ["O", "O", "O", "O", "O", "O", "O", "O", "O", "O", "O", "O", "O", "O", "O", "O", "O", "O", "O", "O", "O", "O", "O", "O", "O", "O", "O", "O", "O", "O", "O", "O", "O", "Sn", "Sn", "Sn", "Sn", "Sn", "Sn", "Sn", "Sn", "Ti", "Ti", "Ti", "Ba", "Ba", "Ba", "Ba", "Ba", "Ba", "Ba", "Ba", "Ba", "Ba", "Ba", "O", "O", "O", "O", "O", "O", "O", "O", "O", "O", "O", "O", "O", "O", "O", "O", "O", "O", "O", "O", "O", "O", "O", "O", "O", "O", "O", "O", "O", "O", "O", "O", "O", "O", "O", "O", "O", "O", "O", "Sn", "Sn", "Sn", "Sn", "Sn", "Sn", "Sn", "Sn", "Sn", "Sn", "Sn", "Sn", "Sn", "Sr", "Sr", "Sr", "Sr", "Sr", "Sr", "Sr", "Sr", "Sr", "Sr", "Sr", "Sr", "Sr"], "cell": [[5.839, 0.0, 0.0], [0.0, 5.839, 0.0], [-2.8e-05, -1.1e-05, 48.333845]], "positions": [[1.460789, 1.46093, 48.333724], [1.460807, 1.460937, 8.152001], [1.460797, 1.460933, 16.304123], [4.378039, 1.460799, 8.152161], [4.378029, 1.460795, 16.304283], [1.460923, 4.378186, 48.333806], [1.460941, 4.378193, 8.152083], [1.460931, 4.378189, 16.304205], [4.378174, 4.378055, 8.152243], [4.378164, 4.378051, 16.304365], [0.000163, 0.000101, 2.045134], [0.000153, 9.7e-05, 10.197256], [0.000143, 9.3e-05, 18.349378], [2.919372, 2.919445, 2.098812], [2.919362, 2.919441, 10.250934], [2.919352, 2.919437, 18.403056], [1.493628, 1.493641, 4.076167], [1.493618, 1.493637, 12.228289], [1.493608, 1.493633, 20.380411], [4.345352, 1.493632, 4.076019], [4.345342, 1.493628, 12.228141], [4.345332, 1.493624, 20.380263], [1.493639, 4.345363, 4.076103], [1.493629, 4.345359, 12.228225], [1.493619, 4.345355, 20.380347], [4.345363, 4.345354, 4.075955], [4.345353, 4.34535, 12.228077], [4.345343, 4.345346, 20.380199], [5.838827, 5.838895, 6.106988], [5.838817, 5.838891, 14.25911], [2.919618, 2.919551, 6.05331], [2.919608, 2.919547, 14.205432], [2.919598, 2.919543, 22.357554], [-0.0, 0.0, 0.0], [5.83899, 5.838996, 8.152122], [5.83898, 5.838992, 16.304244], [2.91949, 2.919496, 8.152122], [2.91948, 2.919492, 16.304244], [5.838995, 5.838998, 4.076061], [5.838985, 5.838994, 12.228183], [5.838975, 5.83899, 20.380305], [2.919495, 2.919498, 4.076061], [2.919485, 2.919494, 12.228183], [2.919475, 2.91949, 20.380305], [2.919511, 5.838984, 2.066853], [2.919501, 5.83898, 10.218975], [2.919491, 5.838976, 18.371097], [5.838988, 2.919512, 2.066837], [5.838978, 2.919508, 10.218959], [5.838968, 2.919504, 18.371081], [2.919479, 1.2e-05, 6.085269], [2.919469, 8e-06, 14.237391], [3e-06, 2.919484, 6.085285], [-7e-06, 2.91948, 14.237407], [5.838983, 2.919476, 22.389529], [1.307762, 1.609159, 24.114327], [1.307762, 1.609159, 32.08833], [1.307762, 1.609159, 40.062333], [4.227262, 1.310319, 24.709345], [4.227262, 1.310319, 32.683348], [4.227262, 1.310319, 40.657351], [4.227289, 1.31033, 0.297509], [1.611684, 4.528659, 24.114327], [1.611683, 4.528659, 32.08833], [1.611684, 4.528659, 40.062333], [4.531184, 4.229819, 24.709345], [4.531184, 4.229819, 32.683348], [4.531184, 4.229819, 40.657351], [4.531211, 4.22983, 0.297509], [0.425907, 0.091796, 26.405337], [0.425907, 0.091796, 34.37934], [0.425907, 0.091796, 42.353343], [2.493538, 3.011296, 26.405337], [2.493538, 3.011296, 34.37934], [2.493538, 3.011296, 42.353343], [1.307762, 1.609159, 28.696347], [1.307762, 1.609159, 36.67035], [1.307762, 1.609159, 44.644353], [4.227262, 1.310319, 28.101328], [4.227262, 1.310319, 36.075331], [4.227262, 1.310319, 44.049334], [1.611683, 4.528659, 28.696347], [1.611684, 4.528659, 36.67035], [1.611683, 4.528659, 44.644353], [4.531184, 4.229819, 28.101328], [4.531184, 4.229819, 36.075331], [4.531184, 4.229819, 44.049334], [5.413038, 5.747182, 22.418336], [5.413038, 5.747182, 30.392339], [5.413038, 5.747182, 38.366342], [5.413038, 5.747182, 46.340345], [3.345406, 2.827682, 30.392339], [3.345406, 2.827682, 38.366342], [3.345407, 2.827682, 46.340345], [5.838973, 5.838989, 24.411836], [5.838973, 5.838989, 32.385839], [5.838973, 5.838989, 40.359842], [2.919473, 2.919489, 24.411836], [2.919473, 2.919489, 32.385839], [2.919473, 2.919489, 40.359842], [2.9195, 2.9195, -0.0], [5.838973, 5.838989, 28.398838], [5.838973, 5.838989, 36.372841], [5.838973, 5.838989, 44.346844], [2.919473, 2.919489, 28.398838], [2.919473, 2.919489, 36.372841], [2.919473, 2.919489, 44.346844], [2.951364, 5.689931, 26.405337], [2.951364, 5.689931, 34.37934], [2.951364, 5.689931, 42.353343], [5.807082, 2.770431, 26.405337], [5.807082, 2.770431, 34.37934], [5.807082, 2.770431, 42.353343], [2.887582, 0.149047, 22.418336], [2.887582, 0.149047, 30.392339], [2.887582, 0.149047, 38.366342], [2.887582, 0.149047, 46.340345], [0.031864, 3.068547, 30.392339], [0.031864, 3.068547, 38.366342], [0.031864, 3.068547, 46.340345]]}, "structure_after_relaxing_A": {"symbols": ["O", "O", "O", "O", "O", "O", "O", "O", "O", "O", "O", "O", "O", "O", "O", "O", "O", "O", "O", "O", "O", "O", "O", "O", "O", "O", "O", "O", "O", "O", "O", "O", "O", "Sn", "Sn", "Sn", "Sn", "Sn", "Sn", "Sn", "Sn", "Ti", "Ti", "Ti", "Ba", "Ba", "Ba", "Ba", "Ba", "Ba", "Ba", "Ba", "Ba", "Ba", "Ba", "O", "O", "O", "O", "O", "O", "O", "O", "O", "O", "O", "O", "O", "O", "O", "O", "O", "O", "O", "O", "O", "O", "O", "O", "O", "O", "O", "O", "O", "O", "O", "O", "O", "O", "O", "O", "O", "O", "O", "Sn", "Sn", "Sn", "Sn", "Sn", "Sn", "Sn", "Sn", "Sn", "Sn", "Sn", "Sn", "Sn", "Sr", "Sr", "Sr", "Sr", "Sr", "Sr", "Sr", "Sr", "Sr", "Sr", "Sr", "Sr", "Sr"], "cell": [[5.839, 0.0, 0.0], [0.0, 5.839, 0.0], [-2.8e-05, -1.1e-05, 48.333845]], "positions": [[1.413335, 1.51486, 48.140909], [1.460807, 1.460937, 8.152001], [1.458904, 1.462116, 16.291038], [4.378039, 1.460799, 8.152161], [4.379225, 1.461362, 16.325754], [1.502809, 4.431158, 48.140651], [1.460941, 4.378193, 8.152083], [1.461406, 4.378978, 16.285579], [4.378174, 4.378055, 8.152243], [4.381074, 4.375401, 16.321426], [0.145849, 0.004991, 2.042524], [0.000153, 9.7e-05, 10.197256], [0.049092, -0.010906, 18.355484], [2.80653, 2.924478, 2.104451], [2.919362, 2.919441, 10.250934], [2.862624, 2.922798, 18.403688], [1.503105, 1.494867, 4.122681], [1.493618, 1.493637, 12.228289], [1.502175, 1.458723, 20.473932], [4.353695, 1.494638, 4.038555], [4.345342, 1.493628, 12.228141], [4.338723, 1.494204, 20.307686], [1.495949, 4.339996, 4.122965], [1.493629, 4.345359, 12.228225], [1.501549, 4.365223, 20.478817], [4.349147, 4.35183, 4.038864], [4.345353, 4.34535, 12.228077], [4.324963, 4.350883, 20.318578], [5.819, 5.839222, 6.106319], [5.838817, 5.838891, 14.25911], [2.942442, 2.920423, 6.054906], [2.919608, 2.919547, 14.205432], [3.087377, 2.878737, 22.327456], [-0.014489, 0.016856, -0.008537], [5.83899, 5.838996, 8.152122], [5.840921, 5.838147, 16.30727], [2.91949, 2.919496, 8.152122], [2.916492, 2.920582, 16.306316], [5.842958, 5.841091, 4.073274], [5.838985, 5.838994, 12.228183], [5.838476, 5.845296, 20.391527], [2.886816, 2.92143, 4.083245], [2.919485, 2.919494, 12.228183], [2.972245, 2.937843, 20.385785], [2.932543, 5.839784, 2.077476], [2.919501, 5.83898, 10.218975], [2.912675, 5.846708, 18.375915], [5.827482, 2.920488, 2.075674], [5.838978, 2.919508, 10.218959], [5.854757, 2.919773, 18.36822], [2.925892, 0.001179, 6.087853], [2.919469, 8e-06, 14.237391], [-0.010866, 2.920947, 6.087393], [-7e-06, 2.91948, 14.237407], [5.859731, 2.935847, 22.357452], [1.404448, 1.522652, 24.198781], [1.307762, 1.609159, 32.08833], [1.305976, 1.609782, 40.060972], [4.295651, 1.348794, 24.626957], [4.227262, 1.310319, 32.683348], [4.225277, 1.306883, 40.658541], [4.332141, 1.422484, 0.161044], [1.631371, 4.519312, 24.144411], [1.611683, 4.528659, 32.08833], [1.613292, 4.529066, 40.061315], [4.515927, 4.250205, 24.648103], [4.531184, 4.229819, 32.683348], [4.532973, 4.226607, 40.658666], [4.422759, 4.343279, 0.161045], [0.402235, 0.058527, 26.407752], [0.425907, 0.091796, 34.37934], [0.422927, 0.09119, 42.348706], [2.528126, 3.008876, 26.394123], [2.493538, 3.011296, 34.37934], [2.497192, 3.010087, 42.351731], [1.300652, 1.616374, 28.67482], [1.307762, 1.609159, 36.67035], [1.290556, 1.621065, 44.634359], [4.224384, 1.304509, 28.088676], [4.227262, 1.310319, 36.075331], [4.214223, 1.293361, 44.072229], [1.61471, 4.52972, 28.690893], [1.611684, 4.528659, 36.67035], [1.626869, 4.541678, 44.634056], [4.53987, 4.221084, 28.103353], [4.531184, 4.229819, 36.075331], [4.543694, 4.212392, 44.071661], [5.541698, 5.829139, 22.397854], [5.413874, 5.750847, 30.391848], [5.413038, 5.747182, 38.366342], [5.47178, 5.771413, 46.330284], [3.342934, 2.82164, 30.389376], [3.345406, 2.827682, 38.366342], [3.279903, 2.852651, 46.34072], [5.872072, 5.817558, 24.412077], [5.838973, 5.838989, 32.385839], [5.838767, 5.837462, 40.357657], [2.926331, 2.908436, 24.390269], [2.919473, 2.919489, 32.385839], [2.919391, 2.917798, 40.359155], [2.931553, 2.936194, 0.017747], [5.835741, 5.836367, 28.398956], [5.838973, 5.838989, 36.372841], [5.848981, 5.832072, 44.340045], [2.925157, 2.922785, 28.391934], [2.919473, 2.919489, 36.372841], [2.90869, 2.912903, 44.346978], [2.948281, 5.712759, 26.35731], [2.951364, 5.689931, 34.37934], [2.953112, 5.683634, 42.358159], [5.823468, 2.777264, 26.405182], [5.807082, 2.770431, 34.37934], [5.80515, 2.764671, 42.358], [2.920816, 0.063245, 22.321605], [2.885746, 0.150576, 30.385881], [2.887582, 0.149047, 38.366342], [2.915932, 0.110085, 46.362329], [0.033869, 3.067563, 30.388984], [0.031864, 3.068547, 38.366342], [0.000227, 3.027676, 46.361255]]}}, "run_times": ["r²SCAN relaxation of a strained layer in the DFT code, 4 runs (20 atoms): 37 to 68 s each on 16 vCPUs (AMD EPYC, Intel Xeon).", "r²SCAN bands and permittivity of a strained layer in the DFT code, 2 runs (20 atoms): 98 to 198 s each on 16 vCPUs (AMD EPYC, Intel Xeon).", "r²SCAN, HSE06, dielectric-dependent hybrid and spin–orbit levels of a strained layer in the DFT code, 2 runs (20 atoms): 161 to 228 s each on 16 vCPUs (AMD EPYC, Intel Xeon).", "r²SCAN relaxation of the superlattice (120 atoms): 378 s on 16 vCPUs (Intel Xeon)."]}